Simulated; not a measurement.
{"formula": "Ca8AgZn2", "space_group": "C2/m", "property": "magnetic ground state among collinear orders", "method": {"name": "r²SCAN", "program": "dft", "known_error": "On metals with no moment on V to Ni or in an f shell in our tests, it told rightly whether a magnet has a net moment or is an antiferromagnet in 4 of 7, gave moments to 7 of 18 that have no magnetic order, and made weak magnets' moments several times too large. Its competing phases and elements may have used any of our builds. Put on one zero, their energies agreed within 0.13 meV per atom in nine of ten, but about one magnetic run in fifty ended in another state."}, "notes": ["The moments are spins alone, and a site's is that within a sphere whose radius is about 0.4 of its atom's shortest bond.", "A label such as Ca1 counts that element's sites, in the structure's order."], "caution": "Some of these results are doubtful; see the notes after them.", "values": {"magnetic_order": "antiferromagnetic", "kind_of_order_is_decided_in_this_method": false, "net_moment_μB_per_formula_unit": 0.0, "site_moments_μB": {"Ca1": [0.01, -0.01], "Ca2": [0.01, -0.01], "Ca3": [0.01, -0.01], "Ca4": [0.01, -0.01], "Zn": [0.1, -0.1]}, "list_of_orders": [{"order": "the ground state's order (spins opposed in all of the Zn–Zn pairs at 5.00 Å and none at 5.24 Å)", "energy_meV_per_magnetic_atom": -5.5}, {"order": "spins opposed in none of the Zn–Zn pairs at 5.00 Å and all at 5.24 Å", "energy_meV_per_magnetic_atom": -0.6}, {"order": "parallel spins", "energy_meV_per_magnetic_atom": 0}]}, "structure": {"cell": {"a": 18.903, "b": 5.292, "c": 7.384, "beta": 106.96}, "sites": [["Ca", "4i", 0.0951, 0, 0.4509], ["Ca", "4i", 0.1682, 0, 0.9687], ["Ca", "4i", 0.2949, 0, 0.682], ["Ca", "4i", 0.4671, 0, 0.2095], ["Ag", "2a", 0, 0, 0], ["Zn", "4i", 0.3154, 0, 0.2877]], "relaxed_in": "r²SCAN", "starting_structure": "a calculated one from the Alexandria database"}, "ground_state": {"method": "r²SCAN", "program": "dft", "energy_above_hull_meV_per_atom": 34}, "notes_on_the_results": {"notes": ["By their coarse meshes of k-points, the list's energies can be several meV off.", "The magnetic order is undecided, since the lowest states are too close to rank with confidence. One of them has a net moment of 0.7 μB per formula unit, and the values are for another. Spins are opposed in all of the Zn–Zn pairs at 5.00 Å and in none at 5.24 Å. Each spin is spread over several atoms or lies between them. The spin density's absolute value adds up to 1.81 μB per formula unit, and the moments within atomic spheres, without their signs, to 0.27. The state that counts as parallel spins has a net moment of 0.69 μB per formula unit, though part of that state's own spin density is opposed, so that its absolute value adds up to 0.90. DFT often gives a metal weak moments that the real one lacks, so this one's may not be real.", "This is the lowest state found from 17 collinear starts. The list's distances and energies, per Zn, are from rougher runs with fewer k-points, on the structure relaxed from parallel spins. With the full k-points, and relaxed only where that promised a gain, this state lies 5.5 meV per Zn below parallel spins. Relaxing this order promised next to no gain, so its structure is the one to which the parallel start relaxed. Most of the moment lies outside the spheres of the atoms that count as magnetic, so these energies aren't couplings between those atoms' spins. The list leaves out the starts that lost their opposed spins, or that were compared only on other k-points."]}}